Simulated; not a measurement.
{"formula": "La5Y6Sc", "space_group": "C2/m", "property": "magnetic moments under pressure", "method": {"name": "r²SCAN, from cells of slightly less and more volume with the shape and atoms relaxed, at 0 K", "program": "dft", "known_error": "In our tests of r²SCAN on three strongly magnetic metals, the net moment's fall with pressure was within 12% of the measured one in two of them, but three times too small in YFe₂, and in 29 crystals whose d ln m/d ln V was 1 or more, another meta-GGA found no magnetic order in half, and typically differed by a factor of two in the rest."}, "notes": ["The remaining notes are on the crystal's structure and ground state.", "r²SCAN can give a metal moments that are too large, or that the real one lacks, and can choose the wrong order."], "caution": "Some of these results are doubtful; see the notes after them.", "values": {"log_moment_slope_with_log_volume": 2.38, "hydrostatic_bulk_modulus_GPa": 30.6}, "structure": {"cell": {"a": 17.949, "b": 7.255, "c": 6.4, "beta": 89.53}, "sites": [["La", "2a", 0, 0, 0], ["La", "4i", 0.1704, 0, 0.6613], ["La", "4i", 0.3377, 0, 0.3194], ["Y", "4h", 0, 0.2471, 0.5], ["Y", "8j", 0.1633, 0.2501, 0.1656], ["Sc", "2b", 0, 0.5, 0]], "relaxed_in": "r²SCAN", "starting_structure": "a calculated one from the Alexandria database"}, "ground_state": {"method": "r²SCAN", "program": "dft", "energy_above_hull_meV_per_atom": 54, "magnetic_order": "antiferromagnetic"}, "notes_on_the_results": {"notes": ["With 2% less and more volume (steps of 0.02 in ln V), and the shape and atoms relaxed, in the same magnetic order, the pressure changes by +0.63 and −0.60 GPa, which is a bulk modulus of 30.6 GPa. Each 1% of volume changes a by 0.31%, b by 0.33% and c by 0.36%, and the angles too.", "The integral of the spin density's size, which is 0.64 μB per atom, changes by −4.87% when squeezed and by +4.67% when stretched, so d ln m/d ln V is 2.38.", "A small strain leads to a lower energy, so the structure may be unstable, and these results are for it with its symmetry kept.", "The remaining notes are on the crystal's structure and ground state.", "Against the structure on which the magnetic orders were first compared, the lowest one's relaxation strains the crystal by up to 1.7% and shifts atoms by up to 0.07 Å."]}, "run_times": {"this_property": ["r²SCAN relaxation in a fixed cell, 7 runs (24 atoms, 108 k-points, spin-polarised): from 3.3 min (3 steps) to 15 min (4 steps) on 16 vCPUs, summing to 68 min."]}}